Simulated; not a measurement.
{"formula": "Al2GeS", "space_group": "I-42d", "property": "band gap under pressure", "method": {"name": "r²SCAN, from cells of slightly less and more volume with the shape and atoms relaxed, at 0 K", "program": "dft", "known_error": "In our tests of r²SCAN on nine mostly stiff crystals without moments, the gap's dE/d ln V was on average 1.0 eV from the measured one and its dE/dP 7 meV per GPa, though a soft crystal's error per GPa can be many times that."}, "notes": ["The remaining notes are on the crystal's structure and ground state.", "The gap in r²SCAN is typically 20 to 30% too narrow, by our tests."], "caution": "Some of these results are doubtful; see the notes after them.", "values": {"gap_slope_with_pressure_meV_per_GPa": -29.8, "gap_slope_with_log_volume_eV": 2.06, "least_direct_gap_slope_with_log_volume_eV": 0.76, "hydrostatic_bulk_modulus_GPa": 69.1}, "structure": {"cell": {"a": 5.563, "c": 11.317}, "sites": [["Al", "8d", 0.2485, 0.25, 0.125], ["Ge", "4a", 0, 0, 0], ["S", "4b", 0, 0, 0.5]], "relaxed_in": "r²SCAN", "starting_structure": "a calculated one from the Alexandria database"}, "ground_state": {"method": "r²SCAN", "program": "dft", "energy_above_hull_meV_per_atom": 41, "band_gap_eV": 1.49, "magnetic_order": "none"}, "notes_on_the_results": {"notes": ["With 2% less and more volume (steps of 0.02 in ln V), and the shape and atoms relaxed, the pressure changes by +1.44 and −1.32 GPa, which is a bulk modulus of 69.1 GPa. Each 1% of volume changes a by 0.34% and c by 0.31%.", "The r²SCAN gap changes by −40 meV when squeezed and by +42 meV when stretched, so dE/d ln V is 2.06 eV and dE/dP is −29.8 meV per GPa.", "The least direct gap changes by −15 meV when squeezed and by +15 meV when stretched, so its dE/d ln V is 0.76 eV and its dE/dP is −11.0 meV per GPa.", "A slope of under 1 eV in the volume is within the method's error, so even its sign is unsure."]}, "run_times": {"this_property": ["r²SCAN relaxation in a fixed cell, 5 runs (8 atoms, 245 k-points): from 13 s (1 step) to 19 s (2 steps) on 4 vCPUs (AMD EPYC), summing to 82 s.", "r²SCAN single point with band energies, 3 runs (8 atoms, 75 k-points): from 13 s (bands at 40 k-points) to 15 s (bands at 44 k-points) on 4 vCPUs (AMD EPYC), summing to 42 s.", "Together these used 8.3 vCPU-minutes."]}}